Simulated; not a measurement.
{"formula": "Ag3VSe3S", "space_group": "R3m", "property": "point defect", "of": {"defect": "V vacancy"}, "method": {"name": "r²SCAN+rVV10 supercell at one k-point, searched from several starting structures in PBEsol, corrected for its size, and set against HSE06's band edges", "program": "VASP 6.6.1, with our DFT code for the band edges and the permittivity, and pydefect 0.10.1 for the correction"}, "notes": ["Charges from +1 to −5 were calculated, in a supercell of 48 atoms whose images lie 10.3 Å apart. There, at one mean-value k-point, away from Γ, VASP relaxed 49 defect structures with PBEsol, and then, with r²SCAN+rVV10, the best at each charge that the defect held. A relaxation stops, often at its first step in the second functional, once it is predicted to gain under 4 meV more in the first or 8 meV in the second, and that gain is counted. One that runs out of steps may have up to 50 meV left. The size correction (after Kumagai and Oba) uses a static permittivity of 6.5 to 6.9 by axis.", "At a charge of −3 or above, the vacancy's holes can bond the anions around it in many ways. So further starting structures brought those anions together, or moved one towards the empty site. The most promising new structures, if any, were also relaxed in r²SCAN+rVV10, and count where it finds them clearly lower. A still lower one isn't ruled out.", "The remaining notes are on the crystal's structure and ground state.", "r²SCAN+rVV10 puts Cu's and Ag's filled d levels too high, so such a compound's gap is typically 0.6 to 1.1 eV too narrow, and can close."], "caution": "Some of these results are doubtful; see the notes after them.", "structure": {"cell": {"a": 8.378, "c": 10.852}, "sites": [["Ag", "9b", 0.1674, 0.8326, 0], ["V", "3a", 0, 0, 0.1655], ["Se", "9b", 0.1562, 0.8438, 0.2374], ["S", "3a", 0, 0, 0.9614]], "relaxed_in": "r²SCAN+rVV10", "starting_structure": "a calculated one from the Open Quantum Materials Database"}, "values": {"host_band_gap_eV": 1.55, "stable_charges": null, "transition_levels": [{"charges": "+1/-1", "above_valence_band_eV": 0.45, "below_conduction_band_eV": 1.1}, {"charges": "-1/-2", "above_valence_band_eV": 1.05, "below_conduction_band_eV": 0.5}, {"charges": "-2/-3", "above_valence_band_eV": null, "below_conduction_band_eV": null}, {"charges": "-3/-4", "above_valence_band_eV": null, "below_conduction_band_eV": null}], "formation_energy_with_fermi_level_at_valence_band_top_eV": {"+1": 1.57, "0": 2.17, "-1": 2.46, "-2": 3.52, "-3": null, "-4": 5.75, "-5": 7.45}, "formation_energy_with_fermi_level_in_mid_gap_eV": null, "growth_for_these_energies": {"favours_the_defect": "most", "chemical_potentials_from_elements_at_0_K_eV": {"V": -2.48}, "in_equilibrium_with": ["the phases into which the crystal would decompose, in its place", "solid AgSe₂ (structure by analogy)", "solid Ag₂Se from the Materials Project", "solid V₅Se₈ from the Materials Project"]}, "unpaired_electrons": {"+1": 0, "-1": 0, "-2": 1, "-3": 0, "-4": 1}}, "ground_state": {"method": "r²SCAN+rVV10", "program": "our DFT code", "energy_above_hull_meV_per_atom": 92, "magnetic_order": "none"}, "notes_on_the_results": {"notes": ["Aligned by the mean electrostatic potential, HSE06's valence-band top lies 0.30 eV below r²SCAN+rVV10's, and its conduction-band bottom 0.49 eV above r²SCAN+rVV10's, whose gap is 0.75 eV with the supercell's settings. Unless it is said below, a deep level stays put while those edges move, so its depth changes by that edge's shift.", "The level (+1/−1) takes more than one electron at once (negative U), and there the charge 0 lies 0.15 eV higher.", "At a charge of −4, with one unpaired electron and 47% of the atoms' spin on two V, one Ag and one Se, its nearest S (at first 2.21 Å away) moves about 0.75 Å outwards, and its 3 nearest Se (at first 2.40 Å away) move about 0.65 Å outwards. At a charge of −2, with one unpaired electron and 44% of the atoms' spin on two Se and one Ag, one Se atom nearby moves 1.3 Å away from the site, and then has 3 Ag at 2.57 Å, while 2 other Se atoms move 0.8 to 0.9 Å, and one S and one Se have formed a bond of 2.26 Å. At a charge of −1, one Se atom nearby moves 1.7 Å towards the site, and then has 1 S at 2.26 Å and 1 Se at 2.38 Å, while one other Se atom moves 1.6 Å away from the site. At a charge of +1, one Ag atom nearby moves 2.8 Å away from the site, and then has 6 Se at 2.60 to 3.14 Å, 2 Ag at 2.80 to 2.84 Å and 1 V at 3.04 Å, while one other Ag atom moves 1.9 Å, and 4 atoms have between them formed 2 S–Se bonds of 2.19 to 2.24 Å and 1 Se–Se bond of 2.44 Å.", "These energies put the crystal 92 meV per atom above its competing phases of other formulas, so it is taken as level with them, which narrows the chemical potentials' range or fixes them.", "The following capture's numbers are only for information, and aren't settled, since the energy of one of its two charges isn't. At a charge of −4 the defect can capture a hole from the valence-band top, which frees 0.86 eV. Its luminescence isn't settled, since with the atoms held the charge of −3 came out below its relaxed state, so these numbers are only for information. The relaxation is −0.31 eV within the cell, and −0.27 eV with the correction for its size, which would put the emission's peak at 1.13 eV. This capture is at the level (−3/−4), 0.86 eV above the valence-band top and 0.69 eV below the conduction-band bottom. That isn't among the levels above, since the state at a charge of −3 misses being stable by 0.25 eV where it comes nearest. In that state, one Se atom nearby moves 1.2 Å away from the site, and then has 3 Ag at 2.54 to 2.61 Å, while 2 other Se atoms move 0.7 to 1.0 Å, and one S and one Se have formed a bond of 2.30 Å.", "At a charge of −3 the search missed a lower structure, that of the next charge, so its energy and levels aren't settled. That charge may be the lowest in mid-gap, so the energy there isn't settled. The closed shell at a charge of −5 didn't come out stable, but may be, since in r²SCAN the size correction and the valence-band top's move to HSE06's come to over two thirds of its level's height.", "These numbers aren't settled, and are only for information. The charges that came out stable are +1, −1, −2 and −4. With the Fermi level at the valence-band top, the formation energy came out at 4.89 eV at a charge of −3. Counted from the valence-band top, the runs put the level (−2/−4) at 1.12 eV. In mid-gap the formation energy came out at 1.69 eV.", "With the Fermi level less than 0.11 eV below the conduction-band bottom its energy is below zero, so it would form until it had pushed the Fermi level back. No growth is in equilibrium with so unstable a crystal. Its own atoms' chemical potentials are on average 0.09 eV higher than those that are used, and one element's may be many times that, which would shift the formation energies, but not the levels.", "The size correction reaches 5.0 eV, so the energy at a charge of −3, −4 and −5 is less sure. Only the nearest neighbours are listed, so longer bonds may be left out."], "on_the_method": {"known_error": "This sort of defect wasn't checked systematically, but donors' levels deeper than 0.1 eV were 0.4 eV from measured ones on average, and anion vacancies' 0.6 eV; formation energies were 0.5 eV off for Schottky and Frenkel pairs, nearly all in halides, and a like calculation of neutral oxygen vacancies was 0.8 eV off."}}, "run_times": {"this_property": ["Our DFT code, r²SCAN single point, 2 runs (8 atoms): 10 s (54 k-points) and 15 s (196 k-points) on 4 vCPUs (AMD EPYC).", "Our DFT code, r²SCAN single point with band energies, 3 runs (8 atoms, 108 k-points): from 9 s (bands at 8 k-points) to 44 s (bands at 26 k-points) on 4 vCPUs, summing to 85 s.", "Our DFT code, HSE06 single point with band energies (8 atoms, 80 k-points, bands at 3 k-points): 2.4 min on 16 vCPUs (Intel Xeon).", "Our DFT code, r²SCAN single point with band energies (8 atoms, 108 k-points, bands at 4 k-points): 11 s on 4 vCPUs (Intel Xeon).", "Our DFT code, r²SCAN DFPT Γ-point phonons, permittivity and Born charges with their ground state (8 atoms, 108 k-points, further k-points of its own for the field's response): 53 s on 16 vCPUs (Intel Xeon).", "pydefect, finite-size charge corrections, 57 runs: 2 to 4 s each on 4 vCPUs (AMD EPYC), summing to 2.5 min.", "Its runs, timed or not, include those on the perfect crystal, and any on an element, but not those behind its hull of competing phases."]}}